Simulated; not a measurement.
{"formula": "YNi2In5", "space_group": "Immm", "property": "optical response and colour of a metal", "method": {"name": "r²SCAN", "program": "dft", "known_error": "In our tests on 21 metals, its reflectance near 633 nm missed the measured one by 4 percentage points in the median, but by 19 to 28 in copper, TiN and AuAl₂, and in an earlier test by 38 in VN."}, "notes": ["The spectrum is that of independent particles, without local fields or spin–orbit coupling. The free electrons' damping isn't calculated, but taken as 0.1 eV. The transitions between bands are smeared by 0.1 eV, and their lifetimes, which would smooth peaks and dips, are left out.", "A reflectance is a flat surface's at normal incidence, and the colour is that of its mirror reflection in daylight. They and ε are means over polarisations. The film is free-standing and has that mean ε, and the sunlight is AM1.5G. The sphere is far smaller than the wavelength, and a value for a range is a mean over photon energy. The dip is the lowest clear local minimum from 390 to 750 nm, and its place is only rough.", "The lowest plasmon is taken as the first energy at which ε₁ rises through zero with an ε₂ under 2, or under 5 if that zero is sharp. The strongest peak of energy loss can lie far higher. Over 8 eV ε₁ often grazes zero, so the plasmon can be many eV wide, and another zero could have counted. Its energy hasn't been tested against measurement."], "values": {"unscreened_plasma_energy_of_free_electrons_eV": 4.59, "least_unscreened_plasma_energy_over_polarisations_eV": 4.15, "polarisation_of_plasmon_and_onset": "along a", "lowest_plasmon_eV": 12.35, "interband_onset_eV": null, "reflectance_percent": {"450 nm": 59, "550 nm": 57, "633 nm": 59, "650 nm": 60}, "permittivity_at_633_nm": {"ε1": -2.1, "ε2": 26}, "dip_in_reflectance": {"wavelength_nm": 480, "reflectance_percent": 56}, "interband_ε2": {"0.5 eV": 36, "0.75 eV": 38, "1 eV": 37, "1.25 eV": 30, "1.5 eV": 30, "2 eV": 25, "3 eV": 18, "5 eV": 7.7}, "plasmonic_quality_−ε1/ε2_at_633_nm": 0.08, "colour_CIELAB": {"L*": 80, "a*": 2, "b*": -1, "C*": 2}, "sunlight_absorbed_by_an_opaque_piece_percent": 39, "daylight_through_a_10_nm_film_percent": 19, "width_of_hyperbolic_range_eV": 0.0, "absorption_of_a_small_sphere_in_water_um2_per_um3": {"400 to 700 nm": 12, "700 to 1350 nm": 4.6}, "mean_interband_ε2_from_800_to_2500_nm": 34}, "structure": {"cell": {"a": 4.195, "b": 7.743, "c": 10.204}, "sites": [["Y", "2a", 0, 0, 0], ["Ni", "4j", 0.5, 0, 0.2506], ["In", "2d", 0.5, 0, 0.5], ["In", "8l", 0, 0.1969, 0.3447]], "relaxed_in": "r²SCAN", "starting_structure": "a calculated one from the Alexandria database"}, "ground_state": {"method": "r²SCAN", "program": "dft", "energy_above_hull_meV_per_atom": 103, "magnetic_order": "none"}, "notes_on_the_results": {"notes": ["The free electrons' plasma energy is 4.59 eV (4.9 along a, 4.1 along b and 4.7 along c). The plasmon is given for light polarised along a, where the crystal conducts best. That polarisation's ε₁ first rises through zero at 1.51 eV, but with an ε₂ of 24 that is too damped to count as a plasmon. The lowest zero that is sharp, or has little loss, is the plasmon at 12.35 eV.", "For light polarised along a, the ε₂ of the transitions between bands is already over 1 at 0.3 eV, the lowest energy that is looked at, so no onset is given. A clear window, in which it stays under 1 just above the plasmon, is looked for only where the plasmon lies under 5 eV.", "The absorption of a small sphere of it in water has no strong, clear peak between 0.5 and 5 eV, but rises to 60 μm² per μm³ by 5 eV. The sphere's plasmon needs ε₁ near −3.5 and a small ε₂.", "From 0.71 eV to 1.91 eV, ε₁ is negative for one polarisation and positive for another, and that is the widest of several such stretches. But to count as hyperbolic it has to be larger in size than ε₂ in both, and no such range is 0.05 eV wide. Within that stretch it comes nearest at 1.15 eV, where ε is −6.7 + 32i along a, 7.2 + 33i along b and −2.4 + 29i along c."]}, "run_times": {"this_property": ["r²SCAN single point with independent-particle optics (8 atoms, 432 k-points, 216-point k-mesh for the optics, 120 bands, k·p interpolation between the k-points): 1.8 min on 4 vCPUs (Intel Xeon)."]}}